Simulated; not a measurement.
{"formula": "Sc2CrB6", "space_group": "Pbam", "property": "surface energy and work function", "of": {"face": "(1 1 0)", "terminations": ["B, with ScCrB at 0.36 Å beneath it as cut", "ScB, with B at 0.14 Å beneath it as cut"]}, "method": {"name": "r²SCAN on a slab", "program": "dft", "known_error": "In our r²SCAN tests on four faces of Fe and Ni, work functions were 0.25 to 1.0 eV too low, and Fe's mean surface energy matched measurement; other magnets' are untested."}, "notes": ["The slab was started in the crystal's magnetic order, and no other was tried at the face.", "The surface stress is rough: in our test on one face of a metal, it went from 0.8 to 1.9 N/m with the mesh and the thickness.", "The moments are sizes, for each element's outermost atoms, however deep those lie. Each is within a sphere whose radius is about 0.4 of its atom's shortest bond, so a change in that bond at the face changes the value by that alone.", "The cut breaks 45.6 Sc–B (2.45 to 2.69 Å), 12.4 Sc–Sc (3.08 to 3.42 Å), 10.4 B–B (1.75 to 1.87 Å), 8.3 Cr–B (2.27 to 2.28 Å) and 8.3 Sc–Cr (2.75 to 3.07 Å) bonds per nm², for the two new faces together.", "The slab's two sides differ, so its energy and stress are their means, and any pair of numbers is in the order of the terminations.", "The slab is bare and stoichiometric. A learned potential (PET-OMat) chose its cut and starting positions, from which r²SCAN relaxed it, with its middle held. A reconstruction may have been missed, and no other thickness was tried.", "The remaining notes are on the crystal's structure and ground state.", "r²SCAN puts the magnetic metals Cr, Fe and Co too low in energy beside many of their compounds, so one that has been made can seem unstable, most of all where that element is among its competing phases.", "r²SCAN can give a metal moments that are too large, or that the real one lacks, and can choose the wrong order."], "caution": "The crystal's structure or ground state is in some doubt; see the notes after the results.", "structure": {"cell": {"a": 8.892, "b": 11.168, "c": 3.38}, "sites": [["Sc", "4g", 0.0572, 0.1299, 0], ["Sc", "4g", 0.1779, 0.4146, 0], ["Cr", "4g", 0.1405, 0.6804, 0], ["B", "4h", 0.0197, 0.2884, 0.5], ["B", "4h", 0.0533, 0.5653, 0.5], ["B", "4h", 0.0991, 0.9727, 0.5], ["B", "4h", 0.1306, 0.8172, 0.5], ["B", "4h", 0.2056, 0.237, 0.5], ["B", "4h", 0.2485, 0.0796, 0.5]], "relaxed_in": "r²SCAN", "starting_structure": "a measured one from the Crystallography Open Database", "slab": {"atoms": 72, "thickness_A": 13.9, "surface_cell": {"a": 3.38, "b": 14.28, "gamma": 90.0}}}, "values": {"mean_surface_energy_J_per_m2": 3.27, "work_function_eV": [3.92, 4.08], "mean_tensile_surface_stress_averaged_over_directions_N_per_m": 1.3, "outer_atoms_move_out_from_slab_middle_A": [{"B": -0.39}, {"B": -0.3, "Sc": 0.06}], "moment_within_spheres_of_topmost_atoms_μB": [{"Cr": 2.52}, {"Cr": 1.56}], "their_moment_within_spheres_in_the_crystal_μB": [{"Cr": 1.57}, {"Cr": 1.57}]}, "ground_state": {"method": "r²SCAN", "program": "dft", "energy_above_hull_meV_per_atom": 1, "magnetic_order": "antiferromagnetic", "kind_of_order_is_decided_in_this_method": false}, "notes_on_the_results": {"notes": ["Another cut of this face gives 3.45 J/m², as the mean of its two sides.", "The remaining notes are on the crystal's structure and ground state.", "The magnetic order is undecided, since the lowest states are too close to rank with confidence."]}, "run_times": {"this_property": ["The learned potential PET-OMat, first guess at the structure, which DFT may not use (72 atoms): 15 s on 4 vCPUs (AMD EPYC).", "The learned potential PET-OMat, screening and relaxations of candidate slabs, 5 runs: from 18 s (at most 96 atoms) to 6.3 min (at most 200 atoms, 3 faces) on 16 vCPUs (AMD EPYC), summing to 13 min.", "r²SCAN relaxation in a fixed cell, 4 runs (spin-polarised, cell with vacuum): from 2.7 min (72 atoms, 33 k-points, 7 steps) to 12 min (144 atoms, 22 k-points, 5 steps) on 16 vCPUs (AMD EPYC), summing to 22 min.", "r²SCAN single point, 7 runs (spin-polarised): from 2.2 min (72 atoms, 320 k-points) to 11 min (144 atoms, 48 k-points, cell with vacuum) on 16 vCPUs (AMD EPYC), summing to 32 min.", "Together these used 18 vCPU-hours.", "These runs were for 4 cuts of its faces together."]}}